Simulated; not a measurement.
{"series": "Loss of an alkene from X in InH2X, in the gas", "what_changes": "the ligand X", "about": "These values are gathered from the members' own records, and the series may have further members that aren't given here. A pair of members is compared in the methods that have both. The methods disagree on it if two put it in opposite orders, each by more than any stated margin, and it's otherwise too close to tell if one is within that margin. Signs are counted likewise. A percentage is null where the mean size is within the margin. Agreement between methods doesn't show that they're right.", "quantities": [{"quantity": "the reaction's enthalpy at 298 K, in kJ/mol", "methods_and_checks": ["Single points, in Gaussian bases, on PBE0-D3(BJ) structures, with shared vibrational and spin–orbit terms. CCSD(T) is in a triple-zeta basis, with MP2's correction to quadruple zeta. A member may never have been made. The check that follows covers only the members that are marked as within it. On 16 measured enthalpies of reductive elimination (of H2, CH4, SiH4 or a halogen, mostly from groups 13 and 14), ωB97M-V is off by a mean of 11 kJ/mol (3.7%), and passes the marks that were set beforehand."], "members": [{"member": "InH2(NHtBu) (X = NHtBu, tert-butylamido)", "ωB97M-V": 60.4, "PBE0-D3(BJ)": 67.1, "r²SCAN-D4": 61.6, "ωB97M(2)": 65.4, "CCSD(T)": 63.7}, {"member": "InH2(NEtMe) (X = NEtMe, ethylmethylamido)", "ωB97M-V": 77.9, "PBE0-D3(BJ)": 91.9, "r²SCAN-D4": 84.6, "ωB97M(2)": 81.2, "CCSD(T)": 76.3}, {"member": "InH2(NEt2) (X = NEt2, diethylamido)", "ωB97M-V": 72.6, "PBE0-D3(BJ)": 86.3, "r²SCAN-D4": 78.4, "ωB97M(2)": 75.7, "CCSD(T)": 71.3}, {"member": "InH2(NiPr2) (X = NiPr2, diisopropylamido)", "ωB97M-V": 64.3, "PBE0-D3(BJ)": 72.6, "r²SCAN-D4": 64.8, "ωB97M(2)": 67.7, "CCSD(T)": 65.1}, {"member": "InH2(OEt) (X = OEt, ethoxo)", "ωB97M-V": 51.2, "PBE0-D3(BJ)": 64.8, "r²SCAN-D4": 59.0, "ωB97M(2)": 53.0, "CCSD(T)": 47.6}, {"member": "InH2(OiPr) (X = OiPr, isopropoxo)", "ωB97M-V": 56.3, "PBE0-D3(BJ)": 65.4, "r²SCAN-D4": 61.6, "ωB97M(2)": 59.3, "CCSD(T)": 55.2}], "agreement": {"margin": 4.0, "all methods": {"on_each_member's_sign": {"agree": 6, "disagree": 0}, "on_each_pair's_order": {"agree": 10, "disagree": 0, "too_close_to_tell": 5}}, "PBE0-D3(BJ) against ωB97M-V": {"on_each_member's_sign": {"agree": 6, "disagree": 0}, "on_each_pair's_order": {"agree": 11, "disagree": 0, "too_close_to_tell": 4}, "mean_difference": 10.9, "mean_absolute_difference_as_percent_of_the_mean_size": 17.1, "mean_absolute_difference_in_changes_between_members_as_percent_of_their_mean_size": 30.7}, "r²SCAN-D4 against ωB97M-V": {"on_each_member's_sign": {"agree": 6, "disagree": 0}, "on_each_pair's_order": {"agree": 10, "disagree": 0, "too_close_to_tell": 5}, "mean_difference": 4.55, "mean_absolute_difference_as_percent_of_the_mean_size": 7.1, "mean_absolute_difference_in_changes_between_members_as_percent_of_their_mean_size": 28.7}, "ωB97M(2) against ωB97M-V": {"on_each_member's_sign": {"agree": 6, "disagree": 0}, "on_each_pair's_order": {"agree": 14, "disagree": 0, "too_close_to_tell": 1}, "mean_difference": 3.27, "mean_absolute_difference_as_percent_of_the_mean_size": 5.1, "mean_absolute_difference_in_changes_between_members_as_percent_of_their_mean_size": 9.3}, "CCSD(T) against ωB97M-V": {"on_each_member's_sign": {"agree": 6, "disagree": 0}, "on_each_pair's_order": {"agree": 14, "disagree": 0, "too_close_to_tell": 1}, "mean_difference": -0.583, "mean_absolute_difference_as_percent_of_the_mean_size": 3.1, "mean_absolute_difference_in_changes_between_members_as_percent_of_their_mean_size": 22.5}}}, {"quantity": "the saddle point's enthalpy over the separate reactants at 298 K, in kJ/mol", "methods_and_checks": ["Single points, in Gaussian bases, on PBE0-D3(BJ) structures, with shared vibrational and spin–orbit terms. CCSD(T) is in a triple-zeta basis, with MP2's correction to quadruple zeta. A member may never have been made. The check that follows covers only the members that are marked as within it. A check on 9 measured activation energies (of β-hydride elimination from alkyls of B, Al and Ga, and of the decay of SiH4, Si2H6 and GeH4) missed its marks, as only 5 gave a saddle in PBE0. With ωB97M-V added for such saddles, 9 of the same cases give one, and ωB97M-V is off by a mean of 10 kJ/mol (6.3%), and most on Si2H6, whose saddle lies under its products. Its changes between like molecules are 83% off, and too few are clear for a verdict."], "members": [{"member": "InH2(NHtBu) (X = NHtBu, tert-butylamido)", "ωB97M-V": 286.1, "PBE0-D3(BJ)": 267.6, "r²SCAN-D4": 259.9, "ωB97M(2)": 289.5, "CCSD(T)": 284.2}, {"member": "InH2(NEtMe) (X = NEtMe, ethylmethylamido)", "ωB97M-V": 278.3, "PBE0-D3(BJ)": 264.4, "r²SCAN-D4": 257.4, "ωB97M(2)": 279.8, "CCSD(T)": 274.2}, {"member": "InH2(NEt2) (X = NEt2, diethylamido)", "ωB97M-V": 273.8, "PBE0-D3(BJ)": 259.6, "r²SCAN-D4": 253.0, "ωB97M(2)": 275.8, "CCSD(T)": 270.8}, {"member": "InH2(NiPr2) (X = NiPr2, diisopropylamido)", "ωB97M-V": 263.1, "PBE0-D3(BJ)": 253.4, "r²SCAN-D4": 246.7, "ωB97M(2)": 267.1, "CCSD(T)": 264.8}, {"member": "InH2(OEt) (X = OEt, ethoxo)", "ωB97M-V": 251.2, "PBE0-D3(BJ)": 243.8, "r²SCAN-D4": 235.9, "ωB97M(2)": 253.6, "CCSD(T)": 253.8}, {"member": "InH2(OiPr) (X = OiPr, isopropoxo)", "ωB97M-V": 251.1, "PBE0-D3(BJ)": 243.3, "r²SCAN-D4": 233.5, "ωB97M(2)": 253.3, "CCSD(T)": 254.1}], "agreement": {"margin": 4.0, "all methods": {"on_each_member's_sign": {"agree": 6, "disagree": 0}, "on_each_pair's_order": {"agree": 12, "disagree": 0, "too_close_to_tell": 3}}, "PBE0-D3(BJ) against ωB97M-V": {"on_each_member's_sign": {"agree": 6, "disagree": 0}, "on_each_pair's_order": {"agree": 13, "disagree": 0, "too_close_to_tell": 2}, "mean_difference": -11.9, "mean_absolute_difference_as_percent_of_the_mean_size": 4.5, "mean_absolute_difference_in_changes_between_members_as_percent_of_their_mean_size": 29.6}, "r²SCAN-D4 against ωB97M-V": {"on_each_member's_sign": {"agree": 6, "disagree": 0}, "on_each_pair's_order": {"agree": 13, "disagree": 0, "too_close_to_tell": 2}, "mean_difference": -19.5, "mean_absolute_difference_as_percent_of_the_mean_size": 7.3, "mean_absolute_difference_in_changes_between_members_as_percent_of_their_mean_size": 26.7}, "ωB97M(2) against ωB97M-V": {"on_each_member's_sign": {"agree": 6, "disagree": 0}, "on_each_pair's_order": {"agree": 13, "disagree": 0, "too_close_to_tell": 2}, "mean_difference": 2.58, "mean_absolute_difference_as_percent_of_the_mean_size": 1.0, "mean_absolute_difference_in_changes_between_members_as_percent_of_their_mean_size": 6.3}, "CCSD(T) against ωB97M-V": {"on_each_member's_sign": {"agree": 6, "disagree": 0}, "on_each_pair's_order": {"agree": 13, "disagree": 0, "too_close_to_tell": 2}, "mean_difference": -0.283, "mean_absolute_difference_as_percent_of_the_mean_size": 1.0, "mean_absolute_difference_in_changes_between_members_as_percent_of_their_mean_size": 20.9}}}]}